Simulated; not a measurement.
{"formula": "KAuCl2", "space_group": "R-3m", "property": "band gap", "method": {"name": "HSE06, without phonons or spin–orbit coupling, but for the values that name the coupling", "program": "dft"}, "notes": ["The change that spin–orbit coupling makes to the gap is from HSE06 made self-consistent with it.", "Coordinates of k are in the reciprocal axes of the conventional cell."], "values": {"band_gap_eV": 4.97, "gap_type": "indirect", "valence_top_at": "zone-boundary point k = (0, 0, 1.5)", "conduction_bottom_at": "Γ", "least_direct_gap_eV": 5.27, "least_direct_gap_at": "Γ", "band_gap_with_spin_orbit_eV": 4.71, "least_direct_gap_with_spin_orbit_eV": 4.97}, "structure": {"cell": {"a": 4.718, "c": 22.251}, "sites": [["K", "3a", 0, 0, 0], ["Au", "3b", 0, 0, 0.5], ["Cl", "6c", 0, 0, 0.398]], "relaxed_in": "r²SCAN+rVV10", "starting_structure": "a calculated one from the Open Quantum Materials Database"}, "ground_state": {"method": "r²SCAN+rVV10", "program": "dft", "energy_above_hull_meV_per_atom": 122, "band_gap_eV": 3.88, "band_gap_with_spin_orbit_eV": 3.59, "magnetic_order": "none"}, "notes_on_the_results": {"on_the_method": {"known_error": "In our tests on ten ionic halides to which it gave 4 to 6 eV, HSE06 was 1.1 to 2.6 eV narrower than the measured band gap."}}, "run_times": {"this_property": ["HSE06 single point (4 atoms, 32 k-points): 8 s on 16 vCPUs (Intel Xeon).", "HSE06 single point with band energies (4 atoms, 36 k-points, bands at 1 k-point): 6 s on 16 vCPUs (Intel Xeon).", "HSE06+SOC single point with band energies (4 atoms, 36 k-points, bands at 1 k-point): 18 s on 16 vCPUs (AMD EPYC).", "Together these used 8.5 vCPU-minutes."]}}